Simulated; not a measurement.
{"formula": "RbCl", "space_group": "Fm-3m", "property": "the elastic constants, and the bulk, shear and Young's moduli, in HSE06", "method": {"name": "small strains in HSE06, starting from the crystal as relaxed in HSE06", "program": "dft", "run_in": "HSE06", "as_run": ["The DFT code strained the relaxed crystal in HSE06. Its stresses are corrected for a coarse k-mesh by runs of r²SCAN."], "in_general": "The crystal is relaxed in HSE06, with D3 dispersion if its ground state is in HSE06+D3 or has layers, chains or molecules, and strained slightly along each independent direction, in its magnetic order. Each cell's atoms are relaxed on a coarse k-mesh, and r²SCAN's change of stress on a fine one corrects for that, except in magnetic, correlated or nearly gapless insulators. The moduli are Hill's means at 0 K. The DFT code relaxes the crystal and each strained cell's atoms, and gives the stresses. Our own scripts combine them and fit the constants."}, "notes": ["The DFT code strained the relaxed crystal in HSE06. Its stresses are corrected for a coarse k-mesh by runs of r²SCAN."], "structure": {"cell": {"a": 6.659}, "sites": [["Rb", "4a", 0, 0, 0], ["Cl", "4b", 0.5, 0.5, 0.5]], "relaxed_in": "HSE06", "starting_structure": "a measured one from the Crystallography Open Database"}, "values": {"bulk_modulus_in_HSE06_in_GPa": 15, "shear_modulus_in_HSE06_in_GPa": 8, "Young's_modulus_in_HSE06_in_GPa": 21}, "notes_on_the_results": {"notes": ["Elastic constants in GPa (atoms relaxed under strains of about 1%): C₁₁ = 34.2, C₁₂ = 5.6, C₄₄ = 5.4.", "A polycrystal, by Hill's mean: bulk modulus 15.1 GPa, shear modulus 8.1 GPa, Young's modulus 20.5 GPa, Poisson's ratio 0.27.", "Held at the hybrid's lattice and not its own, and with its atoms relaxed, r²SCAN gives a bulk modulus of 15.1 GPa and a shear modulus of 8.1 GPa."]}, "run_times": {"this_calculation": ["r²SCAN relaxation in a fixed cell for the elastic constants, 3 runs (2 atoms, 6×6×6 k-mesh, 1 step): 2 to 3 s each on 4 vCPUs (Intel Xeon), summing to 8 s.", "HSE06 relaxation in a fixed cell for the elastic constants, 2 runs (2 atoms, 4×4×4 k-mesh, 1 step): 5 to 6 s each on 16 vCPUs (Intel Xeon).", "r²SCAN single point for the elastic constants, 4 runs (2 atoms): from 1 s (4×4×4 k-mesh) to 4 s (6×6×6 k-mesh) on 4 vCPUs (Intel Xeon), summing to 8 s.", "Together these used 4.0 vCPU-minutes."]}}